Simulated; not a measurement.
{"material": "amorphous Hf₈₈Ba₁₂ oxynitride with 41% N", "nominal_atomic_percent": {"Ba": 4.69, "Hf": 34.37, "N": 24.99, "O": 35.95}, "how_its_cells_were_made": "The learned potential PET-MAD-S 1.6 cooled 6 melts of about 100 atoms (starting temperature 4300 to 4500 K) at 95 to 99 K/ps, with its pressure corrected to DFT's, to 45% of their starting temperature, and then to 300 K in a few ps. VASP, in r²SCAN+rVV10 without spin, then relaxed each glass's atoms and volume at 0 K. Springs kept the hot anions from pairing. So fast a quench leaves more disorder than a real glass has, and the composition may really crystallise or unmix.", "cell": "Number 3 of 6. One cell's values scatter about the glass's.", "atoms_in_the_cell": {"Ba": 5, "Hf": 33, "N": 24, "O": 35}, "structure": {"method": "A learned potential's quench, last relaxed in r²SCAN+rVV10 by our DFT code.", "cubic_cell_side_angstrom": 11.03, "positions_angstrom": {"Ba": [[4.73, 3.22, 5.18], [1.47, 9.96, 2.26], [8.06, 9.88, 4.7], [2.41, 2.23, 7.79], [3.09, 7.09, 5.26]], "Hf": [[0.8, 10.07, 5.81], [3.96, 7.82, 9.38], [3.9, 0.21, 10.57], [6.9, 2.9, 10.82], [7.76, 5.4, 5.49], [9.55, 1.93, 5.58], [10.16, 2.33, 2.58], [9.66, 6.91, 7.56], [6.49, 0.88, 7.78], [7.57, 6.21, 9.99], [4.84, 5.41, 2.43], [4.6, 10.85, 4.08], [10.7, 6.92, 3.84], [10.3, 7.87, 10.69], [3.7, 4.21, 10.73], [6.28, 4.13, 8.02], [7.31, 3.15, 2.9], [9.37, 3.41, 8.73], [1.34, 5.68, 8.98], [0.48, 4.38, 5.96], [1.04, 9.66, 9.05], [6.41, 9.54, 9.97], [1.89, 3.85, 3.31], [7.84, 6.35, 2.38], [3.83, 10.07, 7.02], [6.54, 7.54, 7.41], [9.0, 9.93, 8.32], [2.08, 6.75, 0.96], [5.13, 8.88, 1.72], [9.44, 0.72, 10.99], [1.11, 2.16, 0.11], [4.53, 1.87, 1.83], [9.93, 4.78, 0.77]], "N": [[10.6, 9.29, 7.26], [7.93, 5.61, 7.97], [0.52, 3.54, 1.56], [9.0, 4.6, 2.61], [8.85, 6.69, 0.62], [4.87, 10.9, 8.75], [2.99, 4.93, 1.46], [4.11, 10.81, 1.99], [5.67, 4.55, 9.86], [6.6, 5.08, 3.74], [5.7, 3.67, 1.5], [7.46, 2.58, 8.71], [10.94, 3.03, 4.36], [2.96, 10.1, 5.09], [3.25, 2.2, 0.17], [10.21, 9.94, 10.08], [3.04, 6.22, 10.11], [8.35, 2.21, 1.19], [8.67, 7.92, 9.14], [8.55, 4.34, 10.4], [10.96, 0.86, 1.35], [10.43, 2.09, 9.89], [4.4, 9.19, 10.8], [5.98, 7.51, 9.39]], "O": [[0.25, 7.46, 8.87], [0.59, 8.43, 4.63], [3.1, 2.26, 3.2], [2.19, 3.44, 5.53], [0.35, 5.94, 10.9], [10.65, 2.8, 7.06], [1.92, 0.2, 10.09], [3.47, 7.62, 2.19], [6.89, 9.37, 0.83], [1.85, 5.59, 7.08], [5.38, 0.21, 6.03], [5.12, 2.53, 7.53], [1.42, 8.51, 10.88], [8.01, 3.49, 5.88], [2.62, 8.66, 8.15], [5.82, 1.59, 3.47], [5.89, 5.63, 6.44], [9.92, 5.86, 5.62], [4.72, 8.24, 6.98], [3.66, 5.05, 3.95], [0.35, 7.38, 2.01], [7.77, 0.1, 9.61], [1.07, 5.56, 4.2], [1.84, 10.87, 7.42], [8.11, 7.54, 6.15], [7.01, 9.57, 7.74], [5.67, 9.26, 3.72], [10.58, 0.22, 4.94], [8.43, 0.56, 6.85], [8.78, 7.56, 3.57], [8.52, 1.73, 3.84], [10.55, 5.08, 8.13], [1.85, 3.81, 9.7], [6.0, 6.9, 1.66], [5.69, 1.22, 0.06]]}}, "density": {"method": "The volume that VASP's r²SCAN+rVV10 gave after the learned potential's quench.", "known_error": "It was 4% from the measured density (root mean square) in 45 oxide glasses and dense films.", "g_per_cm3": 9.25}, "thermal_conductivity": {"method": "Calculated by the harmonic theory of Allen and Feldman, in r²SCAN+rVV10 without spin, by our plane-wave PAW DFT code. That relaxed the cell's atoms again at its volume, to 0.003 eV/Å, and found its force constants by perturbation theory, at 500 eV and Γ. They were interpolated to 4×4×4 wavevectors, with the long-ranged forces of the Born charges. A mode's diffusivity sums its couplings to the others by the heat flux, and we gave that sum's delta function a Gaussian's standard deviation of 1.1 meV, which is four spacings of the lower half of the modes. The modes have Bose–Einstein statistics, and the structure is frozen at every temperature. Anharmonicity, the long free paths of sound waves, any electrons' heat and a film's interfaces are left out.", "known_error": "It usually reads low, and it failed its check on films. For about 55 bulk oxide glasses at room temperature, it gave a median 0.8 of the measured value, and 0.65 to 1.1 for eight in ten. About a quarter of those were measured as diffusivities, which we multiplied by our own heat capacities. For 19 oxide and nitride films the median was 0.8 too, but that range was 0.5 to 1.6, and it predicted the changes between one laboratory's films no better than assuming none. In–Zn and In–Ga–Zn oxides read 0.45 to 0.75, and no oxide of Hf or Zr could be checked. Other temperatures are nearly unchecked, and the cold values can be much lower still, as Si₃N₄'s was at 100 K.", "at_300_k_w_per_m_k": 0.727, "along_x_y_and_z_at_300_k_w_per_m_k": [0.754, 0.675, 0.752], "by_temperature_w_per_m_k": {"100 K": 0.371, "150 K": 0.499, "200 K": 0.6, "250 K": 0.674, "300 K": 0.727, "400 K": 0.794, "500 K": 0.832, "600 K": 0.854}}, "dielectric_response": {"method": "Perturbation theory in r²SCAN+rVV10 by our DFT code, on a shifted 2×2×2 mesh, with the ions' part from the harmonic modes at Γ. One soft mode can dominate that part in a cell.", "known_error": "These weren't themselves checked against measurements. In 356 oxide cells both constants were a median 2% above those of a method in VASP, whose static constant erred by about 25% against measured oxides. That one was 1.6 to 1.8 times too high for five of nine films with much La or Zr, and only 0.4 to 0.6 of the four highest measured constants, those of Nb₂O₅, SrTa₂O₆, LaLuO₃ and a bismuth borate.", "electronic_dielectric_constant": 5.4, "static_dielectric_constant": 24.5, "mean_born_charges_e": {"Ba": 2.97, "Hf": 4.69, "N": -3.19, "O": -2.65}}, "run_times": ["r²SCAN+rVV10 relaxation, perturbation theory with a field and Allen–Feldman sums in our DFT code (97 atoms): 860 s on 16 vCPUs (AMD EPYC)."]}